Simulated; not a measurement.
{"material": "amorphous AlN", "defect": "Ta in place of Al", "method": "These results are calculated by density functional theory, in the hybrid HSE06 unless a key names another functional. The film is modelled by 6 periodic cells, with no surface, which were chosen from 12 for a low energy and a wide gap. First the learned potential PET-MAD-S 1.6 quenched them from the melt at about 100 K/ps, with springs to keep hot anions from pairing. r²SCAN then aged each by keeping whichever of over 100 local disturbances lowered it, and r²SCAN+rVV10 relaxed it to zero stress. Plain r²SCAN then relaxed its atoms once more. Each site is a random Al atom of a cell. The film only relaxes about the defect, and isn't melted or annealed with it, so an impurity that was there during growth may be bonded otherwise. Our plane-wave PAW DFT code relaxed each charge at fixed volume and spin, first in r²SCAN (500 eV) from distorted starts and from the neighbouring charges' structures, and then in HSE06 (450 eV) from the best of those, at the k-point (¼, ¼, ¼), with Γ too for the band edges. Spin–orbit coupling and zero-point motion are left out. Charged cells have Kumagai and Oba's correction, and vertical levels that of Gake et al., both in our own code, with the film's dielectric constants from perturbation theory in r²SCAN, at Γ in one to three of its cells. A carrier that is trapped away from the defect gets a point charge of its own, even in a neutral cell. Where such a neutral has one pair and no spin, the defect's point charge is shifted by the dipole of the ions' moves. With a distant carrier the correction is rough, and can be off by more than the error stated below.", "known_error": "In our tests, mostly on vacancies, H and main-group guests in oxides and nitrides, a site's thermodynamic level in HSE06 moved by 0.05 eV in VASP at the same structures (root mean square), by 0.2 in a cell four times as large, and by 0.2 with 60% more starts, which moved a mean of six sites by 0.1. Most hardly moved, and a few by 1 eV or more. Those starts moved HSE06's vertical levels by 0.4 eV, and formation energies in both HSE06 and r²SCAN by 0.2, apart from two sites in Si₃N₄. Where we compared them, HSE06's gaps of such cells lay from about 1.5 eV under measured ones (SiO₂ and AlN) to about 1 over (Nb₂O₅), so whether a level near an edge is in a real film's gap isn't settled.", "check_against_measurements": "We found no measured level of an identified defect in an amorphous nitride. In HSE06, eleven vertical levels in amorphous oxides were 0.9 eV from measured absorption, photoemission and detrapping energies (root mean square), which misses our bar of 0.6, though an absorption also has the attraction that these leave out. The error in a change was 1.2 eV, against 2.1 for predicting none. HSE06's thermodynamic levels in two silicate glasses failed against redox potentials in melts: under 80% of pairs were in order, and changes were worse than predicting none. A melt compensates each charge and these cells don't, and the errors follow the defect's charge, by about 1 eV for each unit.", "definitions": "A level is the Fermi level at which two relaxed charges are equal in energy, whatever barrier lies between them. A vertical level keeps the atoms of its first charge, and has no attraction between electron and hole. Each method's edges are its own highest filled and lowest empty levels of the same cell with nothing added. They can be tail states, and they and the film's own traps can lie on the miscoordinated atoms that a fast quench leaves. U is the level at which a charge gains an electron less that at which it loses one. It is given only at sites where every carrier is on or beside the defect, and the spin on the Ta changes in both steps with no bond between anions made or broken, so its mean needn't be the difference of the mean levels. A carrier counts as spread if under about half of it lies in a sphere of 15 atoms' volume. So small a cell can't hold a shallow, hydrogen-like state. A state with no unpaired electron is spin-restricted. Each method has its own state of each charge, which is the lowest that it found before any correction, except that one with a spread carrier has to be 0.7 eV lower to count, and one with a carrier trapped elsewhere 0.5 eV. Charges that weren't tried can be lower, as the film itself can trap further carriers. A bond is any contact within 0.45 Å of the covalent radii's sum that no third atom bridges at over 80°. But two cations, or two anions, that have two N or O neighbours in common count as bonded only if they share a filled orbital near the gap. Formation energies have the Fermi level at the method's own valence edge, and exchange atoms with bcc Ta and fcc Al. They leave out what the glass itself gained, where undoing the defect shows a gain. If the Ta held all the change, its formal valence would be the charge plus 3.", "charges_tried": ["+2", "+1", "0", "−1"], "sites": 6, "levels": [{"charges": "+2/+1", "above_valence_edge_in_hse06_ev": {"mean": 2.11, "standard_deviation": 0.37, "sites": 6}, "below_conduction_edge_in_hse06_ev": {"mean": 1.41, "standard_deviation": 0.38, "sites": 6}, "above_valence_edge_by_site_in_hse06_ev": [2.19, 2.41, 1.77, 2.16, 2.55, 1.59], "above_valence_edge_in_r2scan_ev": {"mean": 1.52, "standard_deviation": 0.37, "sites": 6}}, {"charges": "+1/0", "above_valence_edge_in_hse06_ev": {"mean": 2.47, "standard_deviation": 0.31, "sites": 6}, "below_conduction_edge_in_hse06_ev": {"mean": 1.05, "standard_deviation": 0.21, "sites": 6}, "above_valence_edge_by_site_in_hse06_ev": [3.08, 2.25, 2.37, 2.52, 2.31, 2.27], "above_valence_edge_where_all_carriers_are_on_or_beside_the_defect_in_hse06_ev": {"mean": 2.56, "standard_deviation": 0.36, "sites": 4}, "above_valence_edge_in_r2scan_ev": {"mean": 1.91, "standard_deviation": 0.3, "sites": 6}, "notes_on_hse06": ["At 2 of the 6 sites a carrier lies mainly on the film's atoms beyond the defect's first neighbours at charge 0, in a trap that the film has anyway or that the defect made."]}, {"charges": "0/−1", "above_valence_edge_in_hse06_ev": {"mean": 3.19, "standard_deviation": 0.16, "sites": 6}, "below_conduction_edge_in_hse06_ev": {"mean": 0.33, "standard_deviation": 0.14, "sites": 6}, "above_valence_edge_by_site_in_hse06_ev": [3.37, 3.13, 2.93, 3.24, 3.33, 3.15], "above_valence_edge_where_all_carriers_are_on_or_beside_the_defect_in_hse06_ev": {"mean": 3.1, "standard_deviation": 0.16, "sites": 3}, "above_valence_edge_in_r2scan_ev": {"mean": 2.67, "standard_deviation": 0.26, "sites": 6}, "notes_on_hse06": ["At 2 of the 6 sites a carrier lies mainly on the film's atoms beyond the defect's first neighbours at charge 0 and −1, in a trap that the film has anyway or that the defect made.", "At 1 of the 6 sites a carrier lies mainly on the film's atoms beyond the defect's first neighbours at charge −1, in a trap that the film has anyway or that the defect made."]}, {"charges": "+2/0", "above_valence_edge_in_hse06_ev": {"mean": 2.29, "standard_deviation": 0.25, "sites": 6}, "below_conduction_edge_in_hse06_ev": {"mean": 1.23, "standard_deviation": 0.2, "sites": 6}, "above_valence_edge_by_site_in_hse06_ev": [2.63, 2.33, 2.07, 2.34, 2.43, 1.93], "above_valence_edge_where_all_carriers_are_on_or_beside_the_defect_in_hse06_ev": {"mean": 2.24, "standard_deviation": 0.31, "sites": 4}, "above_valence_edge_in_r2scan_ev": {"mean": 1.72, "standard_deviation": 0.25, "sites": 6}, "notes_on_hse06": ["At 2 of the 6 sites a carrier lies mainly on the film's atoms beyond the defect's first neighbours at charge 0, in a trap that the film has anyway or that the defect made."]}], "vertical_levels": [{"from_charge": "+2", "to_charge": "+1", "above_valence_edge_in_hse06_ev": {"mean": 2.93, "standard_deviation": 0.22, "sites": 5}, "below_conduction_edge_in_hse06_ev": {"mean": 0.62, "standard_deviation": 0.22, "sites": 5}, "above_valence_edge_by_site_in_hse06_ev": [2.88, 3.17, 2.58, 3.07, null, 2.92], "notes_on_hse06": ["At 1 of the 6 sites there is no value, as a carrier lay away from the defect, the orbital nearest the gap wasn't the defect's, the changed state wasn't found on it, or a calculation failed. Any mean leaves such sites out."]}, {"from_charge": "+1", "to_charge": "+2", "above_valence_edge_in_hse06_ev": {"mean": 1.13, "standard_deviation": 0.44, "sites": 6}, "below_conduction_edge_in_hse06_ev": {"mean": 2.39, "standard_deviation": 0.42, "sites": 6}, "above_valence_edge_by_site_in_hse06_ev": [1.48, 1.47, 0.79, 1.11, 1.5, 0.43]}, {"from_charge": "+1", "to_charge": "0", "above_valence_edge_in_hse06_ev": {"mean": 3.48, "standard_deviation": 0.33, "sites": 4}, "below_conduction_edge_in_hse06_ev": {"mean": 0.08, "standard_deviation": 0.21, "sites": 4}, "above_valence_edge_by_site_in_hse06_ev": [3.91, null, 3.33, 3.52, null, 3.15], "notes_on_hse06": ["At 1 of the 6 sites it lies within the conduction band.", "At 2 of the 6 sites there is no value, as a carrier lay away from the defect, the orbital nearest the gap wasn't the defect's, the changed state wasn't found on it, or a calculation failed. Any mean leaves such sites out."]}, {"from_charge": "0", "to_charge": "+1", "above_valence_edge_in_hse06_ev": {"mean": 1.4, "standard_deviation": 0.52, "sites": 4}, "below_conduction_edge_in_hse06_ev": {"mean": 2.16, "standard_deviation": 0.41, "sites": 4}, "above_valence_edge_by_site_in_hse06_ev": [2.1, null, 0.85, 1.25, null, 1.39], "notes_on_hse06": ["At 2 of the 6 sites there is no value, as a carrier lay away from the defect, the orbital nearest the gap wasn't the defect's, the changed state wasn't found on it, or a calculation failed. Any mean leaves such sites out."]}, {"from_charge": "0", "to_charge": "−1", "above_valence_edge_in_hse06_ev": {"mean": 3.9, "standard_deviation": 0.23, "sites": 3}, "below_conduction_edge_in_hse06_ev": {"mean": -0.4, "standard_deviation": 0.14, "sites": 3}, "above_valence_edge_by_site_in_hse06_ev": [null, null, 3.67, 4.14, null, 3.89], "notes_on_hse06": ["At 3 of the 6 sites there is no value, as a carrier lay away from the defect, the orbital nearest the gap wasn't the defect's, the changed state wasn't found on it, or a calculation failed. Any mean leaves such sites out.", "At 3 of the 6 sites it lies within the conduction band."]}, {"from_charge": "−1", "to_charge": "0", "above_valence_edge_in_hse06_ev": {"mean": 2.25, "standard_deviation": 0.14, "sites": 3}, "below_conduction_edge_in_hse06_ev": {"mean": 1.24, "standard_deviation": 0.16, "sites": 3}, "above_valence_edge_by_site_in_hse06_ev": [null, null, 2.12, 2.24, null, 2.4], "notes_on_hse06": ["At 3 of the 6 sites there is no value, as a carrier lay away from the defect, the orbital nearest the gap wasn't the defect's, the changed state wasn't found on it, or a calculation failed. Any mean leaves such sites out."]}], "u_by_charge_in_hse06_ev": {"+1": {"mean": 0.63, "standard_deviation": 0.22, "sites": 4}, "0": {"mean": 0.72, "standard_deviation": 0.16, "sites": 3}}, "states_in_hse06": [{"charge": "+2", "sites_where_it_is_the_lowest_of_the_charges_tried_somewhere_in_the_gap": 6, "sites_by_unpaired_electrons": {"0": 6}, "bonds_of_the_added_Ta": {"N": {"mean_number": 4.8, "mean_length_angstrom": 2.06}, "Al": {"mean_number": 0.3, "mean_length_angstrom": 3.23}}, "formation_energy_in_r2scan_ev": {"mean": -0.58, "standard_deviation": 0.58, "sites": 6}}, {"charge": "+1", "sites_by_where_its_carriers_lie": {"on or beside the defect": 6}, "sites_where_it_is_the_lowest_of_the_charges_tried_somewhere_in_the_gap": 4, "sites_by_unpaired_electrons": {"1": 6}, "sites_by_element_with_most_spin": {"Ta": 6}, "spin_on_the_added_Ta_where_the_state_has_unpaired_electrons": {"mean": 0.5, "standard_deviation": 0.11, "sites": 6}, "bonds_of_the_added_Ta": {"N": {"mean_number": 4.8, "mean_length_angstrom": 2.1}, "Al": {"mean_number": 0.5, "mean_length_angstrom": 3.02}}, "formation_energy_in_r2scan_ev": {"mean": 0.94, "standard_deviation": 0.57, "sites": 6}}, {"charge": "0", "sites_by_where_its_carriers_lie": {"on or beside the defect": 4, "some trapped elsewhere in the film": 2}, "sites_where_it_is_the_lowest_of_the_charges_tried_somewhere_in_the_gap": 6, "sites_by_unpaired_electrons": {"0": 5, "2": 1}, "sites_by_element_with_most_spin": {"Ta": 1}, "the_guests_spin_and_bonds_are_of": "the 4 of these sites with no carrier elsewhere", "spin_on_the_added_Ta_where_the_state_has_unpaired_electrons": {"mean": 1.15, "sites": 1}, "bonds_of_the_added_Ta": {"N": {"mean_number": 4.8, "mean_length_angstrom": 2.15}, "Al": {"mean_number": 0.8, "mean_length_angstrom": 2.78}}, "formation_energy_in_r2scan_ev": {"mean": 2.85, "standard_deviation": 0.65, "sites": 6}}, {"charge": "−1", "sites_by_where_its_carriers_lie": {"some trapped elsewhere in the film": 3, "on or beside the defect": 3}, "sites_where_it_is_the_lowest_of_the_charges_tried_somewhere_in_the_gap": 6, "sites_by_unpaired_electrons": {"1": 5, "3": 1}, "sites_by_element_with_most_spin": {"Ta": 6}, "the_guests_spin_and_bonds_are_of": "the 3 of these sites with no carrier elsewhere", "spin_on_the_added_Ta_where_the_state_has_unpaired_electrons": {"mean": 0.62, "standard_deviation": 0.06, "sites": 3}, "bonds_of_the_added_Ta": {"N": {"mean_number": 4.7, "mean_length_angstrom": 2.2}, "Al": {"mean_number": 1.3, "mean_length_angstrom": 2.76}}, "formation_energy_in_r2scan_ev": {"mean": 5.52, "standard_deviation": 0.6, "sites": 6}}], "film": {"cells": 6, "atoms_in_a_cell": {"Al": 54, "N": 54}, "atoms_of_all_its_cells_by_number_of_bonds_in_r2scan": {"Al": {"3": 6, "4": 301, "5": 17}, "N": {"3": 14, "4": 291, "5": 19}}, "density_in_r2scan_rvv10_g_per_cm3": 3.12, "static_dielectric_constant_in_r2scan": 9.81, "electronic_dielectric_constant_in_r2scan": 4.37, "gap_in_hse06_ev": 3.52, "gap_in_r2scan_ev": 2.77, "cells_found_to_trap_one_hole_stably_with_nothing_added_in_hse06": "6 of 6", "level_of_that_hole_above_valence_edge_in_hse06_ev": {"mean": 0.6, "standard_deviation": 0.09, "sites": 6}, "cells_found_to_trap_one_electron_stably_with_nothing_added_in_hse06": "5 of 6", "level_of_that_electron_above_valence_edge_in_hse06_ev": {"mean": 3.32, "standard_deviation": 0.23, "sites": 6}}, "run_times": ["a batch of r²SCAN relaxations in our DFT code, 117 runs (108 atoms): 9 to 525 s each on 16 vCPUs (AMD EPYC).", "a batch of r²SCAN single points in our DFT code, 6 runs (108 atoms): 7 to 10 s each on 16 vCPUs (AMD EPYC).", "a batch of HSE06 relaxations in our DFT code, 37 runs (108 atoms): 36 to 775 s each on 16 vCPUs (AMD EPYC).", "a batch of HSE06 single points in our DFT code, 12 runs (108 atoms): 16 to 513 s each on 16 vCPUs (AMD EPYC)."]}